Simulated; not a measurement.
{"formula": "LiInTe2", "space_group": "I-42d", "property": "relaxed structure and ground state", "method": {"name": "PBE0", "program": "dft", "in_general": "The crystal is relaxed with density functional theory in a plane-wave PAW code, using PBE0, a hybrid functional with a quarter of exact exchange, with spin. DFT starts from a learned potential's guess (PET-MAD or PET-OMat) where that lies near the starting structure, and from the starting structure too where the guess goes far. A few collinear magnetic orders are tried wherever a moment survives, and the relaxation keeps the starting symmetry unless such an order lowers it. All this is at 0 K, for perfectly ordered crystals, without zero-point energy, spin–orbit coupling, a Hubbard U or long-range dispersion forces. Here r²SCAN relaxes each crystal first and searches its magnetic orders. PBE0 then relaxes it again on a coarser k-mesh, and its energy is corrected to the usual mesh by the change that r²SCAN shows between the two. In HSE06, where we tested it, that leaves an error of about 2 meV per atom in an insulator, and up to 20 in a metal. Where both functionals give a crystal no moments and a gap of over 0.15 eV, and r²SCAN shows that the coarser mesh displaces its structure, that is corrected in the same way.", "caveats": ["PBE0 is meant for wide gaps. In our tests, those that it put under 5 eV were 0.5 eV too wide on average, though ZnO's and AgCl's were a little too narrow.", "Spin–orbit coupling, which is left out, may narrow this gap. In our tests on 257 tellurides, pooled over methods from PBE and r²SCAN to hybrids and G₀W₀, it took 0.2 eV off the gap in the median, and up to 0.6."]}, "values": {"volume_Å3_per_atom": 33.1, "density_g_per_cm3": 4.73, "formation_energy_eV_per_atom": -0.789, "band_gap_eV": 2.93, "least_direct_gap_eV": 2.93, "magnetic_order": "none"}, "structure": {"cell": {"a": 6.473, "c": 12.639}, "sites": [["Li", "4a", 0, 0, 0], ["In", "4b", 0, 0, 0.5], ["Te", "8d", 0.245, 0.25, 0.125]], "relaxed_in": "PBE0", "starting_structure": "a calculated one from the Materials Project", "before_relaxation": {"space_group": "I-42d", "cell": {"a": 6.487, "c": 12.648}, "sites": [["Li", "4a", 0, 0, 0], ["In", "4b", 0, 0, 0.5], ["Te", "8d", 0.2435, 0.25, 0.125]]}}, "notes_on_the_results": {"notes": ["Relaxed LiInTe₂: space group I-42d, 8 atoms in the primitive cell, 33.10 Å³ per atom, 4.73 g/cm³", "Neighbours: Li has 4 Te at 2.76 Å [LiTe₄ tetrahedron]. In has 4 Te at 2.80 Å [InTe₄ tetrahedron]. Te has 2 Li at 2.76 Å and 2 In at 2.80 Å.", "Formation energy: −0.789 eV per atom, from bcc Li (space group Im-3m), tetragonal In (space group I4/mmm) and trigonal Te (space group P3_121).", "Magnetism: no moments.", "r²SCAN had relaxed the crystal to 33.40 Å³ per atom.", "Band gap (PBE0): 2.93 eV, direct, at Γ. Spin–orbit coupling, which is left out, may narrow this gap. In our tests on 257 tellurides, pooled over methods from PBE and r²SCAN to hybrids and G₀W₀, it took 0.2 eV off the gap in the median, and up to 0.6. On this structure r²SCAN's gap is 1.95 eV, and direct. PBE0 is meant for wide gaps. In our tests, those that it put under 5 eV were 0.5 eV too wide on average, though ZnO's and AgCl's were a little too narrow."]}, "run_times": {"this_calculation": ["r²SCAN single point, 6 runs (8 atoms): from 5 s (16 k-points) to 11 s (32 k-points, spin-polarised) on 4 vCPUs, summing to 47 s.", "r²SCAN relaxation, 3 runs (8 atoms): from 10 s (16 k-points, 5 steps) to 15 s (147 k-points, 4 steps) on 4 vCPUs (AMD EPYC), summing to 40 s.", "PBE0 relaxation (8 atoms, 16 k-points, 4 steps): 43 s on 16 vCPUs (Intel Xeon).", "PBE0 single point (8 atoms, 16 k-points): 17 s on 16 vCPUs (AMD EPYC).", "r²SCAN single point with band energies, 2 runs (8 atoms, 32 k-points): 4 s (bands at 3 k-points) and 9 s (bands at 39 k-points) on 4 vCPUs (AMD EPYC).", "PBE0 single point with band energies (8 atoms, 32 k-points, bands at 1 k-point): 16 s on 16 vCPUs (AMD EPYC).", "Together these used 27 vCPU-minutes."]}}